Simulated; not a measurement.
{"formula": "Li3BN2", "space_group": "P2_1/c", "property": "point defect", "of": {"defect": "B vacancy"}, "method": {"name": "r²SCAN supercell at one k-point, searched from several starting structures in PBEsol, corrected for its size, and set against HSE06's band edges", "program": "VASP 6.6.1, with our DFT code for the band edges and the permittivity, and pydefect 0.10.1 for the correction", "known_error": "This sort of defect wasn't checked systematically, but donors' levels deeper than 0.1 eV were 0.4 eV from measured ones on average, and anion vacancies' 0.6 eV, and localised holes were up to 0.8 eV too deep; formation energies were 0.5 eV off for Schottky and Frenkel pairs, nearly all in halides, and a like calculation of neutral oxygen vacancies was 0.8 eV off."}, "notes": ["Charges from +3 to −3 were calculated, in a supercell of 96 atoms whose images lie 9.7 Å apart. There, at one mean-value k-point, away from Γ, VASP relaxed 31 defect structures with PBEsol, and then, with r²SCAN, the best at each charge that the defect held. A relaxation stops, often at its first step in the second functional, once it is predicted to gain under 4 meV more in the first or 8 meV in the second, and that gain is counted. One that runs out of steps may have up to 50 meV left. The size correction (after Kumagai and Oba) uses a static permittivity of 7.7 to 11.2 by axis.", "At a charge of −1 or above, the vacancy's holes can bond the anions around it in many ways. So further starting structures brought those anions together, or moved one towards the empty site. The most promising new structures, if any, were also relaxed in r²SCAN, and count where it finds them clearly lower. A still lower one isn't ruled out.", "The remaining notes are on the crystal's structure and ground state.", "The gap in r²SCAN is typically 20 to 30% too narrow, by our tests."], "caution": "Some of these results are doubtful; see the notes after them.", "structure": {"cell": {"a": 5.105, "b": 7.039, "c": 6.722, "beta": 112.85}, "sites": [["Li", "4e", 0.2428, 0.2078, 0.3136], ["Li", "4e", 0.2487, 0.5126, 0.1247], ["Li", "4e", 0.2503, 0.5167, 0.5012], ["B", "4e", 0.2851, 0.6803, 0.8239], ["N", "4e", 0.0652, 0.5618, 0.7813], ["N", "4e", 0.4938, 0.2032, 0.1338]], "relaxed_in": "r²SCAN", "starting_structure": "a calculated one from the Materials Project"}, "values": {"host_band_gap_eV": 4.7, "stable_charges": [3, 2, 1, 0, -1, -3], "further_charges_may_be_stable": true, "transition_levels": [{"charges": "+3/+2", "above_valence_band_eV": 0.34, "below_conduction_band_eV": 4.37}, {"charges": "+2/+1", "above_valence_band_eV": 1.33, "below_conduction_band_eV": 3.37}, {"charges": "+1/0", "above_valence_band_eV": 2.63, "below_conduction_band_eV": 2.07}, {"charges": "0/-1", "above_valence_band_eV": 2.92, "below_conduction_band_eV": 1.79}, {"charges": "-1/-3", "above_valence_band_eV": 3.25, "below_conduction_band_eV": 1.46}], "formation_energy_with_fermi_level_at_valence_band_top_eV": {"+3": -2.1, "+2": -1.76, "+1": -0.43, "0": 2.2, "-1": 5.12, "-3": 11.61}, "formation_energy_with_fermi_level_in_mid_gap_eV": 1.92, "growth_for_these_energies": {"favours_the_defect": "most", "chemical_potentials_from_elements_at_0_K_eV": {"B": -2.94}, "in_equilibrium_with": ["N₂ gas at 1000 K and 1 bar", "solid Li₃N from the Materials Project"]}, "opposite_growth": {"chemical_potentials_from_elements_at_0_K_eV": {"B": -0.31}, "in_equilibrium_with": ["solid BN from the Materials Project", "solid LiB₃ from the Materials Project"], "adds_to_formation_energy_eV": 2.64}, "unpaired_electrons": {"+3": 0, "+2": 1, "+1": 2, "0": 1, "-1": 0, "-3": 0}, "capture_of_a_carrier": {"charge_before": 0, "captures": "hole", "zero_phonon_line_eV": 2.63, "relaxation_energy_eV": null, "mean_phonon_energy_meV": null, "huang_rhys_factor": null, "classical_barrier_to_nonradiative_capture_eV": null, "emission_peak_if_radiative_eV": null, "emission_width_at_300_K_eV": null}}, "ground_state": {"method": "r²SCAN", "program": "our DFT code", "energy_above_hull_meV_per_atom": 0, "magnetic_order": "none"}, "notes_on_the_results": {"notes": ["Aligned by the mean electrostatic potential, HSE06's valence-band top lies 0.57 eV below r²SCAN's, and its conduction-band bottom 0.12 eV above r²SCAN's, whose gap is 4.01 eV with the supercell's settings. Unless it is said below, a deep level stays put while those edges move, so its depth changes by that edge's shift.", "The level (−1/−3) takes more than one electron at once, but there the charge −2 lies 0.07 eV higher with its hole self-trapped (and its self-interaction taken out), so near that a negative U isn't shown.", "At a charge of −3, one Li atom nearby moves 1.2 Å towards the site, and then has 2 N at 1.94 to 2.02 Å, while one other Li atom moves 0.8 Å towards the site. At a charge of −1, one Li atom nearby moves 1.0 Å towards the site, and then has 4 N at 1.97 to 2.29 Å, 2 Li at 2.29 to 2.36 Å and 1 B at 2.40 Å, while one other Li atom moves 0.6 Å towards the site, and two N have formed a bond of 1.68 Å. At a charge of 0, with one unpaired electron and 87% of the atoms' spin on two N, one N atom nearby moves 1.1 Å, into the empty site, and then has 1 N at 1.38 Å. At a charge of +1, with two unpaired electrons and 89% of the atoms' spin on two N, one N atom nearby moves 1.1 Å, into the empty site, and then has 1 N at 1.28 Å. At a charge of +2, with one unpaired electron and 91% of the atoms' spin on two N, one N atom nearby moves 1.2 Å, into the empty site, and then has 1 N at 1.18 Å.", "The energy for the charge of −2 is that of a trapped hole, with its self-interaction taken out.", "At a charge of 0 the defect can capture a hole from the valence-band top, which frees 2.63 eV. The energy that the atoms then give to phonons is too sensitive to the small forces that were left on the initial structure, so it isn't given, and nor is what follows from it. Any error in HSE06's gap passes into these energies. The hole is taken from its band's edge, though by this method it first traps itself in this crystal, by perhaps 0.26 eV, which would lower the zero-phonon line by as much.", "With the Fermi level at the valence-band top, the formation energy is 8.44 eV at a charge of −2. By these runs that charge is never stable.", "N₂ is taken as no richer than at 1000 K and 1 bar, and all else is at 0 K. With the Fermi level less than 0.88 eV above the valence-band top, or less than 0.83 eV below the conduction-band bottom, its energy is below zero, so it would form until it had pushed the Fermi level back.", "The size correction reaches 1.8 eV, so the energy at a charge of +3 and −3 is less sure. The level (+3/+2) lies inside r²SCAN's own valence band, and would leave the gap if it moved with that edge to HSE06's. By this method, the last hole at a charge of +3 is bound hardly more deeply, if at all, than one that traps itself in the perfect crystal, which gains perhaps 0.26 eV with its self-interaction avoided. So it may belong or pass to the host, and that charge may not be stable. Its structure at a charge of +3 isn't described here, and may differ by bonds that are broken or made. Each charge's spin was chosen at a k-point that splits degenerate levels, and in PBEsol unless another came close there, so a higher one may be the true one. Only the nearest neighbours are listed, so longer bonds may be left out. HSE06 often makes so wide a gap too narrow, by a few tenths of an eV or, in the widest, by over 2 eV, so levels may lie further from one edge or both than is given, and one just inside the true gap may be missed. The edges' error also passes into the formation energies of charged states, and of those with a shallow or localised carrier."]}, "run_times": {"this_property": ["Our DFT code, r²SCAN single point (24 atoms, 48 k-points): 10 s on 4 vCPUs (Intel Xeon).", "Our DFT code, HSE06 single point with band energies (24 atoms, 24 k-points, bands at 3 k-points): 40 s on 16 vCPUs (AMD EPYC).", "Our DFT code, r²SCAN single point with band energies (24 atoms, 90 k-points, bands at 4 k-points): 18 s on 4 vCPUs (AMD EPYC).", "Our DFT code, r²SCAN DFPT Γ-point phonons, permittivity and Born charges with their ground state (24 atoms, 48 k-points, further k-points of its own for the field's response): 36 s on 16 vCPUs (AMD EPYC).", "pydefect, finite-size charge corrections, 39 runs: 2 to 6 s each on 4 vCPUs, summing to 1.8 min.", "Its runs, timed or not, include those on the perfect crystal, and any on an element, but not those behind its hull of competing phases."]}}